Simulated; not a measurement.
{"formula": "KCuC2", "space_group": "P4_2/mmc", "property": "infrared spectrum", "method": {"name": "r²SCAN, from the harmonic vibrations at Γ and the Born charges", "program": "dft", "known_error": "In our tests of r²SCAN on 200 measured infrared and Raman lines of 41 crystals, half of the frequencies were within 1.6% and nine in ten within 7%, soft ones worst, but no intensity was compared with a measurement."}, "notes": ["Only a few kinds of bond are examined in naming a mode's motion, so it may also stretch others.", "The lines are at their harmonic, transverse frequencies. Stability away from Γ wasn't calculated. Intensities are areas, averaged over directions and for a mole of the formula as it's written. A relative one has the largest as 100, and is null where symmetry forbids the line. Brackets give the direction of the field that is absorbed. Only the main shares of the kinetic energy are given.", "The remaining notes are on the crystal's structure and ground state.", "In an intermetallic compound, boride, carbide or silicide of a transition metal, the gap in r²SCAN can be too wide as well as too narrow."], "caution": "Some of these results are doubtful; see the notes after them.", "structure": {"cell": {"a": 4.879, "c": 7.565}, "sites": [["K", "2e", 0, 0, 0.25], ["Cu", "2b", 0.5, 0.5, 0], ["C", "4k", 0.1276, 0.5, 0.5]], "relaxed_in": "r²SCAN", "starting_structure": "a measured one from the Crystallography Open Database"}, "values": {"infrared_active_lines": 6, "strongest_line_cm-1": 274, "its_intensity_km_per_mol": 106, "total_intensity_km_per_mol": 289, "highest_polar_longitudinal_frequency_cm-1": 684, "lines": [{"frequency_cm-1": 48, "symmetry": "Eu (⊥ c)", "relative_intensity": 8, "raman_active": false, "kinetic_energy": "Cu 66%, C 24%"}, {"frequency_cm-1": 50, "symmetry": "B2u", "relative_intensity": null, "raman_active": false, "kinetic_energy": "Cu 86%"}, {"frequency_cm-1": 80, "symmetry": "Eg", "relative_intensity": null, "raman_active": true, "kinetic_energy": "K 100%"}, {"frequency_cm-1": 103, "symmetry": "A2u (∥ c)", "relative_intensity": 25, "raman_active": false, "kinetic_energy": "K 67%, Cu 30%"}, {"frequency_cm-1": 104, "symmetry": "Eu (⊥ c)", "relative_intensity": 58, "raman_active": false, "kinetic_energy": "K 58%, Cu 38%"}, {"frequency_cm-1": 150, "symmetry": "B1g", "relative_intensity": null, "raman_active": true, "kinetic_energy": "K 100%"}, {"frequency_cm-1": 274, "symmetry": "A2u (∥ c)", "relative_intensity": 100, "raman_active": false, "kinetic_energy": "C 79%, Cu 19%", "motion": "shifts C₂ groups"}, {"frequency_cm-1": 298, "symmetry": "B2u", "relative_intensity": null, "raman_active": false, "kinetic_energy": "C 86%", "motion": "shifts C₂ groups"}, {"frequency_cm-1": 299, "symmetry": "Eu (⊥ c)", "relative_intensity": 82, "raman_active": false, "kinetic_energy": "C 81%, Cu 18%", "motion": "shifts C₂ groups"}, {"frequency_cm-1": 333, "symmetry": "Eg", "relative_intensity": null, "raman_active": true, "kinetic_energy": "C 100%", "motion": "turns C₂ groups"}, {"frequency_cm-1": 333, "symmetry": "A2g", "relative_intensity": null, "raman_active": false, "kinetic_energy": "C 100%", "motion": "turns C₂ groups"}, {"frequency_cm-1": 335, "symmetry": "B2g", "relative_intensity": null, "raman_active": true, "kinetic_energy": "C 100%", "motion": "turns C₂ groups"}, {"frequency_cm-1": 684, "symmetry": "Eu (⊥ c)", "relative_intensity": 0, "raman_active": false, "kinetic_energy": "C 73%, Cu 27%", "motion": "shifts C₂ groups"}, {"frequency_cm-1": 2000, "symmetry": "B1g", "relative_intensity": null, "raman_active": true, "kinetic_energy": "C 100%", "motion": "stretches C–C"}, {"frequency_cm-1": 2001, "symmetry": "A1g", "relative_intensity": null, "raman_active": true, "kinetic_energy": "C 100%", "motion": "stretches C–C"}]}, "ground_state": {"method": "r²SCAN", "program": "dft", "energy_above_hull_meV_per_atom": 261, "magnetic_order": "none"}, "notes_on_the_results": {"notes": ["By symmetry, the optical modes are A1g + 2B1g + B2g + 2Eg, seen in Raman spectra alone; 2A2u + 4Eu, seen in infrared spectra alone; and A2g + 2B2u, seen in neither.", "The second strongest line, at 299 cm⁻¹, is 82% as strong as the strongest, so a small error could make them change places.", "The Born charges, as means over directions and each element's atoms, are 1.12 for K, −0.01 for Cu and −0.55 for C. A line's dipole needn't follow from the mean Born charges, since their principal values run from −0.58 to 0.44 for Cu and from −0.78 to −0.16 for C."]}, "run_times": {"this_property": ["r²SCAN DFPT Γ-point phonons, permittivity and Born charges with their ground state (8 atoms, 96 k-points, 320-point k-mesh for the density and further k-points of its own for the field's response): 34 s on 16 vCPUs (Intel Xeon)."]}}